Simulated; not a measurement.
{"formula": "FeO", "space_group": "C2/m", "property": "the band gap in LAK, TASK, mTASK or HLE17, semilocal stand-ins for a hybrid", "method": {"name": "a meta-GGA made for gaps, starting from the crystal as relaxed in r²SCAN+U (U = 2.5 eV on Fe)", "program": "VASP 6.6.1", "settings": {"functional": "HLE17"}, "run_in": "HLE17", "in_general": "Each meta-GGA is self-consistent on the ground state's structure and magnetic order, without spin–orbit coupling. Against measured gaps, our mean signed errors for s–p semiconductors and for insulators over 4.5 eV were: TASK +0.1 and −0.5 eV, mTASK +0.4 and +0.5, LAK −0.2 and −2.4, HLE17 −0.3 and −1.7, and r²SCAN −0.6 and −2.5. All were low for oxides with empty d shells, and TASK averaged −0.7 in oxides and fluorides. VASP gives the levels, and our own scripts find the band edges. Any check in GPAW calls Libxc through a wrapper of our own for LAK and HLE17, and makes some of its PAW files afresh.", "caveats": ["HLE17's authors scaled its exchange and correlation empirically, partly to match semiconductors' measured band gaps, and this crystal may have been among those used.", "Real wüstite lacks some of its Fe. This is ideal FeO, starting from the slightly rhombohedral cell that was measured at 10 K."]}, "values": {"band_gap_in_HLE17_in_eV": 1.02, "excess_of_the_least_direct_gap_over_the_band_gap_in_HLE17_in_eV": 0.05}, "structure": {"cell": {"a": 5.113, "b": 3.202, "c": 3.185, "beta": 127.23}, "sites": [["Fe", "2a", 0, 0, 0], ["O", "2d", 0, 0.5, 0.5]], "relaxed_in": "r²SCAN+U (U = 2.5 eV on Fe)", "starting_structure": "a measured one from the Crystallography Open Database"}, "notes_on_the_results": {"notes": ["Band gap in HLE17, by VASP, on the structure and in the magnetic order that r²SCAN+U gave: 1.02 eV, indirect. The least direct gap is 1.07 eV. That is in the zone of the magnetic cell, which is twice as large as the crystal's primitive cell and folds its bands. It has no U, but was started by a run in r²SCAN with one, in the ground state's filling of the d orbitals, and kept that filling.", "Band gap in r²SCAN+U itself, by our DFT code in the ground state: 1.77 eV, indirect.", "Moments within atomic spheres in HLE17: Fe 3.38 μB (r²SCAN+U has 3.37)."]}, "run_times": {"this_calculation": ["VASP, HLE17 ground state and band-edge search, including its r²SCAN+U start (4 atoms, 240 k-points, spin-polarised): 4.7 min on 16 vCPUs (AMD EPYC)."]}}